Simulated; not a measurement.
{"formula": "Ba2RhAuN", "space_group": "P4/mmm", "property": "electric field gradients and quadrupole couplings", "method": {"name": "r²SCAN+rVV10", "program": "dft", "known_error": "These runs use's own PAW data, which differ from the ground state's."}, "notes": ["The gradients are for atoms at rest. Vzz is the tensor's principal value of largest size. A coupling is the size of eQVzz/h, for the isotope's tabulated quadrupole moment Q (Stone, IAEA, INDC(NDS)-0833, 2021).", "Spin–orbit coupling is left out, which can move the gradients at and beside Au. In our tests it moved some heavy elements' by next to nothing, and Bi's in Bi₂Se₃ by over half."], "caution": "Some of these results are doubtful; see the notes after them.", "structure": {"cell": {"a": 5.683, "c": 3.787}, "sites": [["Ba", "2e", 0, 0.5, 0.5], ["Rh", "1a", 0, 0, 0], ["Au", "1c", 0.5, 0.5, 0], ["N", "1b", 0, 0, 0.5]], "relaxed_in": "r²SCAN+rVV10", "starting_structure": "a calculated one from the Open Quantum Materials Database"}, "values": {"sites": {"Ba": {"Vzz_1e21_V_per_m2": -22.4, "asymmetry": 0.09, "isotope": "137Ba", "quadrupole_coupling_size_MHz": 128, "highest_NQR_line_MHz": 64.0}, "Rh": {"Vzz_1e21_V_per_m2": -18.4, "asymmetry": 0.0}, "Au": {"Vzz_1e21_V_per_m2": -3.53, "asymmetry": 0.0, "Vzz_axis": "along c (towards a neighbouring Au)", "isotope": "197Au", "quadrupole_coupling_size_MHz": 46.6, "highest_NQR_line_MHz": 23.3}, "N": {"Vzz_1e21_V_per_m2": -3.92, "asymmetry": 0.0, "isotope": "14N", "quadrupole_coupling_size_MHz": 1.94, "highest_NQR_line_MHz": 1.45}}}, "ground_state": {"method": "r²SCAN+rVV10", "program": "dft", "energy_above_hull_meV_per_atom": 0, "magnetic_order": "none"}, "notes_on_the_results": {"notes": ["At Au, a coarser mesh of k-points changes the gradient by 14%.", "By Löwdin's projections in the DFT code, Au's d orbitals hold 9.73 electrons, and dxy + dx²−y² − (dxz + dyz)/2 − dz² is 0.00, with z along the axis of Vzz. These counts move charge from anions to cations, so they compare only between sites with like neighbours, and to about 0.03 electron. A positive imbalance makes Vzz more positive, but uneven p orbitals, which aren't counted, often outweigh it.", "The gradient at Au is less sure than the known error says. Those of linear gold(I) were 11 to 38% too small, and those of square-planar gold(III) up to 1.9 mm/s off, most of all where the measured one is near zero.", "At Ba, Rh and N, a coarser mesh of k-points may change the gradient by up to a quarter, or by 0.04 × 10²¹ V/m² where it is small."]}, "run_times": {"this_property": ["r²SCAN+rVV10 single point with electric field gradients (5 atoms, 3,000 k-points): 32 s on 4 vCPUs (Intel Xeon).", "r²SCAN+rVV10 single point with electric field gradients on a coarser k-mesh as a check (5 atoms, 1,536 k-points): 32 s on 4 vCPUs (Intel Xeon).", "r²SCAN+rVV10 single point (5 atoms, 648 k-points): 13 s on 4 vCPUs (AMD EPYC).", "Together these used 5.1 vCPU-minutes."]}}